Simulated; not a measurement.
{"material": "Lu₃Si₅ on InGaAs₂(110)", "family": "semiconductors under one contact", "design": {"semiconductor": "InGaAs2", "face": "(110)", "contact": "Lu3Si5"}, "name": "Lu₃Si₅ on InGaAs₂(110)", "semiconductor": "InGaAs2", "semiconductor_face": "(110)", "contact": "Lu3Si5", "contact_structure": "AlB₂ type with ordered vacancies", "contact_space_group": "P-62m", "spin": "none, so any magnetic order is left out", "terminating_element": null, "segregated_element": null, "method": "Periodic cells of alternating semiconductor and contact, each with two interfaces and its own orientation of the contact, which takes the strain. The learned potential PET-MAD chose each cell's endings and arrangement. Our DFT code then relaxed all but the semiconductor's middle in r²SCAN (PAW, 480 eV). A barrier joins r²SCAN's Fermi level to the bulk's HSE06 band edges through the electrostatic potential in that middle, with spin–orbit coupling in the valence edge. It and the interface energy are means of the cell's two interfaces. The interface energy is against the bulk semiconductor and the strained contact, whose strain energy is the learned potential's, at the chemical potentials given, which are in the middle of any range that is left free, and against the pure element for any added atoms. That with no reservoir has each cell at the potentials that favour it least, of those that the two crystals allow with the difference between the two mixed elements held as given. A relaxation has settled once its forces are under 0.12 eV/Å and the next step promises under 0.03 eV, or once they are under 0.35 eV/Å and two steps have gained under 0.03 eV.", "check_against_measurements": {"summary": "The calculated electron barriers were compared with 84 published values, for cleanly laid metals and a few silicides on 16 semiconductors, and their difference between two semiconductors under one contact was 0.42 eV off (root mean square), or 0.38 eV without two partly finished cases. Diamond, SiC, GaN and ZnO were then set aside, as their barriers had been 0.6 to 1.2 eV off in separate checks of changing the contact, and on the other eleven it was 0.30 eV off, against 0.58 eV for predicting none, with barriers that were 0.16 eV too low on average, and nearly 0.4 eV on ZnS, ZnTe and CdTe. The difference between two contacts on one III–V crystal was worse than predicting none, and so was that between two nitrides or other such compounds on Si or Ge. On Ge, counting a later comparison, six of the seven contacts that were calculated under 0.35 eV measure 0.49 to 0.60. The ordered alloys, InAs, GaSb, AlSb, AlP, BP, BAs, BeTe, CdSe, the polar faces of CdS, compound contacts on any of these but Si and Ge, hole barriers, interface energies and the effect of changing the face are unchecked.", "properties": {"electron barrier": {"bar": "missed, with an error in a change of 0.42 eV, against a bar of 0.40 and 1.50 for predicting no change, once two partly finished cases are counted", "least_change_taken_as_resolved": "0.45 eV"}}, "failed": {"a barrier's change between two contacts on one III–V crystal": "an error in a change of 0.22 eV, against a bar of 0.40 and 0.17 for predicting no change", "a barrier's change between two nitrides or other such compounds on Si or Ge": "an error in a change of 0.36 eV, against a bar of 0.40 and 0.26 for predicting no change"}}, "known_limit": "Where our DFT code holds a lanthanide's 4f shell in the core, it uses pslibrary's PAW files with an added f projector. That projector was set by agreement with VASP, so a repeat in VASP isn't wholly independent.", "notes": ["arsenic's chemical potential is against its layers as r²SCAN relaxed them, which lie much further apart than in grey arsenic", "the 4f electrons of Lu are held in the core, as for a trivalent atom", "every interface is clean and at 0 K; the search lets the outer 3 to 4 Å of each crystal mix, which for a reactive metal can take up most or all of the contact, as that may be only 11 Å thick", "the search is short and can miss the lowest arrangement, and the barriers have no image lowering or band bending", "the k-mesh is shifted to leave out the zone's centre, so states at a band's very edge aren't sampled; a negative barrier means that the Fermi level lies in the band, and its size is rough", "VASP supplied the band edges' small steps from the k-mesh to the true extrema, and the spin–orbit shift", "the two mixed elements' chemical potentials differ as the energies of formation of InAs and GaAs do, or as nearly as the contact allows", "InGaAs₂ is an ordered crystal, which stands for the alloy with equal parts"], "caution": "Some of these results are doubtful; see the notes after them.", "electron_barrier_eV": -0.64, "hole_barrier_eV": 1.16, "hse06_band_gap_eV": 0.52, "interface_energy_J_per_m2": -0.15, "interface_energy_with_no_reservoir_J_per_m2": 0.65, "values_are": "means over the cells", "cells_without_a_result": 0, "barrier_standard_error_eV": 0.14, "barrier_standard_error_is": "from the 0.14 eV by which such a contact's cells usually scatter", "chemical_potentials_against_the_elements_eV": {"In": -0.36, "Ga": -0.49, "As": -0.36, "Lu": -0.87, "Si": -0.52}, "cells": [{"contact_face": "(11-20)", "contact_strains_percent": [6.0, 2.3], "area_angstrom2": 98.4, "formula": "As48Ga21In23Lu33Si39", "electron_barrier_eV": -0.64, "hole_barrier_eV": 1.16, "interface_energy_J_per_m2": -0.15, "rough_electron_barriers_at_the_semiconductors_upper_and_lower_faces_from_the_field_in_its_middle_eV": [-0.72, -0.57], "depth_of_the_deepest_atom_whose_bonding_differs_from_the_bulks_angstrom": 4.1, "k_mesh": [4, 2, 1], "largest_force_eV_per_angstrom": 0.039, "relaxation_settled": true, "thickest_mixed_layer_angstrom": 3.2, "contact_atoms": 72, "contact_atoms_over_3.6_angstrom_from_the_semiconductors": 45, "structure_from_the_learned_potential": {"lattice_angstrom": [[8.308, 0.0, 0.0], [0.0, 11.84, 0.0], [-0.011, 2.195, 38.927]], "species": ["Lu", "Lu", "Lu", "Lu", "Si", "Si", "Si", "Si", "Si", "Si", "Si", "Si", "Si", "Ga", "Lu", "Lu", "Lu", "Lu", "Lu", "Lu", "As", "As", "As", "As", "As", "As", "Lu", "In", "As", "As", "In", "In", "In", "Ga", "Ga", "Ga", "Ga", "As", "As", "As", "As", "As", "In", "As", "In", "As", "In", "As", "In", "Ga", "As", "Ga", "As", "Ga", "As", "Ga", "As", "As", "In", "As", "In", "As", "In", "As", "In", "Ga", "As", "Ga", "As", "Ga", "As", "Ga", "As", "As", "In", "As", "In", "As", "In", "As", "In", "Ga", "As", "Ga", "As", "Ga", "As", "Ga", "As", "As", "As", "As", "As", "In", "In", "In", "In", "Ga", "Ga", "Ga", "Ga", "As", "As", "As", "As", "Lu", "As", "As", "In", "As", "As", "In", "Lu", "In", "Lu", "Lu", "Lu", "Lu", "Lu", "Lu", "Si", "Si", "Si", "Si", "Si", "Si", "Si", "Si", "Si", "Si", "Lu", "Lu", "Lu", "Lu", "Lu", "Lu", "Si", "Si", "Si", "Si", "Si", "Si", "Si", "Si", "Si", "Si", "Lu", "Lu", "Lu", "Lu", "Lu", "Lu", "Si", "Si", "Si", "Si", "Si", "Si", "Si", "Si", "Si", "Si", "Lu", "Lu"], "cartesian_positions_angstrom": [[0.001, 0.668, -15.628], [4.159, 0.668, -15.628], [8.298, 4.794, -15.616], [4.167, 4.795, -15.616], [6.235, 2.781, -15.087], [2.081, 2.809, -14.967], [6.236, 6.844, -14.498], [2.08, 6.88, -14.44], [6.235, 10.279, -14.332], [2.082, 10.342, -14.297], [6.236, 0.798, -13.686], [2.082, 0.832, -13.652], [6.233, 4.605, -13.425], [2.077, 4.669, -13.187], [8.28, 2.666, -12.71], [4.188, 2.667, -12.71], [4.276, 6.584, -12.478], [8.193, 6.591, -12.478], [4.188, 10.668, -12.179], [8.276, 10.668, -12.179], [6.232, 8.494, -11.771], [2.081, 8.201, -11.532], [6.233, 0.855, -11.333], [2.08, 0.826, -11.308], [4.276, 4.582, -9.703], [8.196, 4.58, -9.707], [2.081, 6.089, -9.797], [2.084, 2.848, -9.513], [4.24, 10.578, -9.272], [8.23, 10.575, -9.272], [6.237, 2.794, -9.46], [6.233, 8.911, -9.209], [2.081, 9.244, -9.065], [8.237, 5.78, -7.304], [4.233, 5.786, -7.302], [4.152, 11.878, -7.247], [0.009, 11.877, -7.248], [2.082, 7.175, -7.297], [2.08, 1.423, -7.308], [6.237, 7.199, -7.284], [6.235, 1.404, -7.268], [0.0, 10.478, -5.193], [6.231, 8.88, -5.193], [0.0, 4.557, -5.193], [6.231, 2.96, -5.193], [4.154, 10.478, -5.193], [2.077, 8.88, -5.193], [4.154, 4.557, -5.193], [2.077, 2.96, -5.193], [0.0, 0.0, -3.116], [6.231, 7.283, -3.116], [0.0, 5.92, -3.116], [6.231, 1.363, -3.116], [4.154, 0.0, -3.116], [2.077, 7.283, -3.116], [4.154, 5.92, -3.116], [2.077, 1.363, -3.116], [0.0, 10.478, -1.038], [6.231, 8.88, -1.038], [0.0, 4.557, -1.038], [6.231, 2.96, -1.038], [4.154, 10.478, -1.038], [2.077, 8.88, -1.038], [4.154, 4.557, -1.038], [2.077, 2.96, -1.038], [0.0, 0.0, 1.038], [6.231, 7.283, 1.038], [0.0, 5.92, 1.038], [6.231, 1.363, 1.038], [4.154, 0.0, 1.038], [2.077, 7.283, 1.038], [4.154, 5.92, 1.038], [2.077, 1.363, 1.038], [0.0, 10.478, 3.116], [6.231, 8.88, 3.116], [0.0, 4.557, 3.116], [6.231, 2.96, 3.116], [4.154, 10.478, 3.116], [2.077, 8.88, 3.116], [4.154, 4.557, 3.116], [2.077, 2.96, 3.116], [0.0, 0.0, 5.193], [6.231, 7.283, 5.193], [0.0, 5.92, 5.193], [6.231, 1.363, 5.193], [4.154, 0.0, 5.193], [2.077, 7.283, 5.193], [4.154, 5.92, 5.193], [2.077, 1.363, 5.193], [0.035, 4.607, 7.285], [4.117, 4.605, 7.283], [0.046, 10.47, 7.344], [4.103, 10.469, 7.344], [6.23, 3.08, 7.18], [6.229, 8.918, 7.232], [2.075, 2.952, 7.278], [2.074, 8.692, 7.293], [4.089, 5.945, 9.362], [0.065, 5.947, 9.367], [8.134, 12.023, 9.318], [4.311, 12.03, 9.314], [6.231, 7.389, 9.401], [6.225, 1.633, 9.334], [2.068, 1.404, 9.408], [2.078, 7.406, 9.666], [2.074, 10.205, 9.955], [4.132, 4.497, 11.49], [0.018, 4.495, 11.497], [6.227, 9.324, 11.495], [0.045, 10.926, 11.582], [4.103, 10.927, 11.58], [2.077, 2.636, 11.834], [6.232, 6.217, 11.87], [6.226, 2.64, 11.85], [4.137, 8.934, 13.835], [8.307, 8.935, 13.837], [8.275, 0.956, 13.842], [4.171, 0.953, 13.842], [4.024, 4.951, 14.287], [0.121, 4.951, 14.299], [2.071, 10.875, 14.568], [6.226, 10.867, 14.598], [2.069, 7.016, 14.648], [6.228, 6.779, 14.619], [2.075, 2.948, 14.825], [6.23, 3.087, 14.783], [6.22, 8.872, 15.862], [2.066, 0.923, 15.983], [6.219, 0.986, 15.934], [2.066, 8.951, 15.951], [4.166, 10.851, 16.905], [8.277, 10.852, 16.905], [8.283, 2.77, 16.982], [4.159, 2.773, 16.982], [8.31, 7.099, 16.967], [4.13, 7.094, 16.967], [2.067, 4.888, 17.524], [6.222, 4.997, 16.413], [2.07, 9.328, 18.3], [6.224, 9.157, 18.213], [2.069, 0.468, 18.348], [6.223, 0.629, 18.283], [2.068, 2.911, 19.02], [6.223, 3.011, 18.945], [2.067, 6.901, 18.991], [6.221, 6.782, 18.893], [8.315, 4.912, 19.984], [4.128, 4.913, 19.982], [8.282, 8.738, 20.136], [4.162, 8.739, 20.137], [8.284, 1.088, 20.186], [4.158, 1.09, 20.186], [2.07, 10.849, 20.807], [6.225, 10.845, 20.691], [2.071, 3.417, 21.395], [6.225, 3.265, 21.318], [2.07, 6.426, 21.37], [6.224, 6.53, 21.3], [2.067, 8.798, 22.155], [6.222, 8.839, 22.119], [2.068, 0.997, 22.251], [6.222, 0.955, 22.235], [8.313, 10.821, 23.174], [4.13, 10.821, 23.173]]}, "structure_relaxed_in_r2scan": {"lattice_angstrom": [[8.308, 0.0, 0.0], [0.0, 11.84, 0.0], [-0.017, 2.214, 39.012]], "species": ["Lu", "Lu", "Lu", "Lu", "Si", "Si", "Si", "Si", "Si", "Si", "Si", "Si", "Si", "Ga", "Lu", "Lu", "Lu", "Lu", "Lu", "Lu", "As", "As", "As", "As", "As", "As", "Lu", "In", "As", "As", "In", "In", "In", "Ga", "Ga", "Ga", "Ga", "As", "As", "As", "As", "As", "In", "As", "In", "As", "In", "As", "In", "Ga", "As", "Ga", "As", "Ga", "As", "Ga", "As", "As", "In", "As", "In", "As", "In", "As", "In", "Ga", "As", "Ga", "As", "Ga", "As", "Ga", "As", "As", "In", "As", "In", "As", "In", "As", "In", "Ga", "As", "Ga", "As", "Ga", "As", "Ga", "As", "As", "As", "As", "As", "In", "In", "In", "In", "Ga", "Ga", "Ga", "Ga", "As", "As", "As", "As", "Lu", "As", "As", "In", "As", "As", "In", "Lu", "In", "Lu", "Lu", "Lu", "Lu", "Lu", "Lu", "Si", "Si", "Si", "Si", "Si", "Si", "Si", "Si", "Si", "Si", "Lu", "Lu", "Lu", "Lu", "Lu", "Lu", "Si", "Si", "Si", "Si", "Si", "Si", "Si", "Si", "Si", "Si", "Lu", "Lu", "Lu", "Lu", "Lu", "Lu", "Si", "Si", "Si", "Si", "Si", "Si", "Si", "Si", "Si", "Si", "Lu", "Lu"], "cartesian_positions_angstrom": [[0.005, 0.634, -15.631], [4.157, 0.633, -15.631], [8.298, 4.856, -15.608], [4.172, 4.856, -15.608], [6.235, 2.787, -14.99], [2.081, 2.843, -14.891], [6.235, 6.881, -14.497], [2.081, 6.895, -14.441], [6.235, 10.288, -14.359], [2.081, 10.424, -14.359], [6.236, 0.778, -13.709], [2.081, 0.857, -13.65], [6.235, 4.631, -13.412], [2.081, 4.694, -13.144], [8.254, 2.63, -12.757], [4.216, 2.63, -12.757], [4.306, 6.633, -12.49], [8.164, 6.633, -12.49], [4.201, 10.717, -12.202], [8.268, 10.717, -12.202], [6.235, 8.541, -11.773], [2.081, 8.256, -11.603], [6.234, 0.842, -11.344], [2.08, 0.819, -11.305], [4.258, 4.583, -9.615], [8.21, 4.583, -9.616], [2.08, 6.1, -9.919], [2.08, 2.857, -9.521], [4.231, 10.572, -9.247], [8.236, 10.572, -9.247], [6.234, 2.794, -9.492], [6.234, 8.922, -9.194], [2.08, 9.216, -9.097], [8.246, 5.779, -7.322], [4.22, 5.78, -7.321], [4.151, 11.885, -7.256], [0.006, 11.885, -7.256], [2.079, 7.162, -7.312], [2.079, 1.424, -7.299], [6.233, 7.196, -7.258], [6.233, 1.406, -7.265], [0.0, 10.478, -5.193], [6.231, 8.88, -5.193], [0.0, 4.557, -5.193], [6.231, 2.96, -5.193], [4.154, 10.478, -5.193], [2.077, 8.88, -5.193], [4.154, 4.557, -5.193], [2.077, 2.96, -5.193], [0.0, 0.0, -3.116], [6.231, 7.283, -3.116], [0.0, 5.92, -3.116], [6.231, 1.363, -3.116], [4.154, 0.0, -3.116], [2.077, 7.283, -3.116], [4.154, 5.92, -3.116], [2.077, 1.363, -3.116], [0.0, 10.478, -1.038], [6.231, 8.88, -1.038], [0.0, 4.557, -1.038], [6.231, 2.96, -1.038], [4.154, 10.478, -1.038], [2.077, 8.88, -1.038], [4.154, 4.557, -1.038], [2.077, 2.96, -1.038], [0.0, 0.0, 1.038], [6.231, 7.283, 1.038], [0.0, 5.92, 1.038], [6.231, 1.363, 1.038], [4.154, 0.0, 1.038], [2.077, 7.283, 1.038], [4.154, 5.92, 1.038], [2.077, 1.363, 1.038], [0.0, 10.478, 3.116], [6.231, 8.88, 3.116], [0.0, 4.557, 3.116], [6.231, 2.96, 3.116], [4.154, 10.478, 3.116], [2.077, 8.88, 3.116], [4.154, 4.557, 3.116], [2.077, 2.96, 3.116], [0.0, 0.0, 5.193], [6.231, 7.283, 5.193], [0.0, 5.92, 5.193], [6.231, 1.363, 5.193], [4.154, 0.0, 5.193], [2.077, 7.283, 5.193], [4.154, 5.92, 5.193], [2.077, 1.363, 5.193], [0.029, 4.596, 7.269], [4.117, 4.596, 7.268], [0.036, 10.472, 7.323], [4.11, 10.472, 7.323], [6.227, 3.058, 7.202], [6.227, 8.917, 7.258], [2.073, 2.946, 7.276], [2.073, 8.716, 7.286], [4.088, 5.907, 9.375], [0.053, 5.906, 9.377], [8.153, 12.007, 9.317], [4.292, 12.007, 9.316], [6.225, 7.35, 9.383], [6.223, 1.598, 9.328], [2.069, 1.385, 9.359], [2.071, 7.37, 9.613], [2.068, 10.134, 10.041], [4.126, 4.463, 11.45], [0.011, 4.462, 11.452], [6.221, 9.294, 11.57], [0.036, 10.918, 11.601], [4.1, 10.919, 11.601], [2.07, 2.541, 11.878], [6.223, 6.221, 11.84], [6.222, 2.604, 11.856], [4.118, 8.952, 13.904], [8.32, 8.951, 13.904], [8.271, 0.952, 13.882], [4.166, 0.952, 13.882], [4.039, 4.967, 14.238], [0.09, 4.967, 14.24], [2.065, 10.898, 14.643], [6.219, 10.866, 14.654], [2.065, 7.013, 14.635], [6.219, 6.817, 14.579], [2.064, 3.04, 14.929], [6.218, 3.111, 14.787], [6.218, 8.848, 15.902], [2.063, 0.981, 16.012], [6.218, 1.028, 15.941], [2.064, 8.95, 15.993], [4.183, 10.885, 16.953], [8.253, 10.885, 16.953], [8.268, 2.819, 17.04], [4.168, 2.819, 17.04], [8.31, 7.098, 17.017], [4.126, 7.098, 17.017], [2.063, 4.938, 17.601], [6.218, 5.05, 16.345], [2.064, 9.284, 18.339], [6.218, 9.064, 18.246], [2.064, 0.546, 18.375], [6.218, 0.794, 18.284], [2.064, 2.94, 19.076], [6.218, 3.17, 18.981], [2.064, 6.932, 19.068], [6.218, 6.705, 18.94], [8.325, 4.954, 20.033], [4.11, 4.954, 20.033], [8.283, 8.701, 20.212], [4.152, 8.7, 20.212], [8.28, 1.188, 20.249], [4.155, 1.189, 20.249], [2.064, 10.866, 20.865], [6.217, 10.874, 20.823], [2.064, 3.406, 21.45], [6.218, 3.236, 21.376], [2.064, 6.509, 21.44], [6.218, 6.658, 21.351], [2.064, 8.848, 22.244], [6.218, 8.9, 22.22], [2.064, 1.021, 22.274], [6.218, 0.973, 22.298], [8.304, 10.86, 23.188], [4.131, 10.86, 23.188]]}}], "notes_on_the_results": {"notes": ["in cell 1 the two interfaces together are rich in the semiconductor's anions, as the search could choose among a face's endings and add atoms; a real contact with fewer to draw on could have another barrier", "at electron barriers under 0.17 eV the Fermi level is inside r²SCAN's own conduction band, whose electrons may hold the barrier up", "in its cell the two crystals have mixed, so the interface isn't abrupt: the barrier there is that of the mixed layer found, and not of the contact's own crystal and face, and the interface energy includes the heat of that reaction, as far as this thin cell and short search let it go", "the search could add or remove atoms at the chemical potentials given, as if from a reservoir, and the interface energy includes what that gained; had the two crystals been their only source, with pure elements left over or the alloy's proportions shifted, the same cells would give 0.65 J/m², or less if those elements reacted in turn", "the calculated gap is 0.2 to 0.4 eV narrower than the measured one"]}, "run_times": ["structure search with the learned potential PET-MAD (164 atoms): 849 s on 16 vCPUs (Intel Xeon).", "r²SCAN relaxation in our DFT code (164 atoms): 2,561 s on 16 vCPUs (AMD EPYC).", "r²SCAN single point in our DFT code (164 atoms): 246 s on 60 vCPUs (AMD EPYC)."]}